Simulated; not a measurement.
{"subject": "Si with Bi on 0.781% of the Si sites (3.9×10²⁰ cm⁻³)", "series": ["Dopants on 0.781% of the Si sites of Si (3.9×10²⁰ cm⁻³)", "Bi in Si"], "host": {"name": "Si", "space_group": "Fd-3m", "conventional_vectors_ang": {"a": [5.444, 0.0, 0.0], "b": [0.0, 5.444, 0.0], "c": [0.0, 0.0, 5.444]}, "about": "Its lattice was relaxed beforehand in our DFT code, with r²SCAN.", "conduction_edge_at": "0.83 of the way from Γ to X", "valence_edge_at": "Γ"}, "cell": {"about": "One neutral dopant in a periodic cell with the undoped lattice, so the dopants form an ordered array, all of them substitutional, with no pairs, clusters or compensating defects. It doesn't show whether so much can be dissolved, or how much of it would be active in a real sample. In particular, one neutral dopant can't form a negative DX centre by taking another's electron.", "formula": "Si127Bi", "nearest_dopants_apart_ang": 15.4, "vectors_ang": [[0.0, 10.889, 10.889], [10.889, 0.0, 10.889], [10.889, 10.889, 0.0]]}, "structure": {"method": "r²SCAN in VASP 6.6.1 (our patched build), on a k-mesh of 3×3×3, through Γ, with our own optimiser. PBEsol first relaxed 6 starts with no symmetry in a cell of 64 atoms: the dopant on its site, with its neighbours moved out or in, with a bond broken in either of two ways, and shaken. r²SCAN then relaxed the lowest few there, each with the symmetry that it nearly had, and the best once more with no symmetry and a bond stretched. The lowest, and up to three others that might be lower at this concentration, were then relaxed in this cell. A form with less symmetry is taken only if it's lower by about 0.03 eV. In r²SCAN, a dopant whose valence differs from the replaced atom's began with a moment, and unless one is given lost it, or was lower without it. A hybrid's own relaxation, which wasn't run, might trap a carrier that this leaves free.", "site": "Si site, beside 4 Si", "point_group": "-43m", "keeps_the_site's_symmetry": true, "dopant's_move_ang": 0.0, "bonds_ang": ["Si 2.624", "Si 2.624", "Si 2.624", "Si 2.624"], "the_replaced_atom's_bonds_ang": ["Si 2.357", "Si 2.357", "Si 2.357", "Si 2.357"], "atoms_near_the_dopant_ang": ["Bi 0.000 0.000 0.000", "Si -1.515 1.515 1.515", "Si 1.515 -1.515 1.515", "Si -1.515 -1.515 -1.515", "Si 1.515 1.515 -1.515", "Si 2.762 2.762 0.012", "Si -2.762 -2.762 0.012", "Si 2.762 0.012 2.762", "Si -0.012 -2.762 2.762", "Si -2.762 0.012 -2.762", "Si -0.012 2.762 -2.762", "Si 0.012 2.762 2.762", "Si -2.762 -0.012 2.762", "Si -2.762 2.762 -0.012", "Si 0.012 -2.762 -2.762", "Si 2.762 -0.012 -2.762", "Si 2.762 -2.762 -0.012"]}, "lattice_strain": {"method": "r²SCAN in VASP 6.6.1 (our patched build): the doped cell's stress, less the undoped cell's and corrected for the plane waves' cutoff and the forces left on its atoms, over the host's stiffness. This is the strain that would free the cell, to first order, averaged over the dopant's orientations. It includes the free carriers' own effect. The bands below are at the undoped lattice, and the gap's further change is the undoped host's under this strain, in r²SCAN.", "known_error": "Against measured lattices, for 17 dopants in Si, Ge, diamond, GaAs, GaSb and two oxides, the median error in the strain over the dopants' density was 0.25 Å³, or 9%, with every sign right, which passed our check. In those oxides, Nb's in SrTiO₃ was 1% too large, and Sn's in In₂O₃ 37% too small. It has no layered host.", "mean_linear_strain_percent": 0.175, "linear_strain_over_the_dopants'_density_ang3": 4.53, "gap's_further_change_eV": 0.009}, "bands": {"method": "Each method is a self-consistent run in VASP 6.6.1 (our patched build) on the structure above, with a Gaussian smearing of 0.08 eV and no spin–orbit coupling. Our own script unfolds its orbitals by projecting them on the host's Bloch states. A doped cell's band edge is where most of the weight of the host's edge state has gone, so the dopant's own states may lie in the gap beyond it. Where the dopant splits degenerate states, an edge or valley is the mean of those that fold onto one k-point of the cell. Changes are from the same cell with no dopant, and an edge's own shift is against the mean potential at the cores of the host's atoms beyond the dopant's neighbours. A share on an atom is that of the weight within all the atoms' spheres. Carriers count as free where over half of their orbital (or 35%, if that gives a whole number of them) lies on the host's few states nearest the edge, or nearly all on its nearest dozen, and the edge itself holds some. Two filled orbitals that share one such state evenly count as one. The plane waves reach 330 eV, with the PAW files Bi_d_GW and Si_GW. The undoped host's Fermi surface for that many carriers comes from fine k-meshes of its primitive cell, in the same method, at 0 K, and gives the rigid bands' values. The unfolded band's shift and slope at 4 pairs of k-points then give the values with the dopant, and those with the same carriers in a uniform background in its place. Those points lie away from the array's Bragg planes, on HSE06's surface for the nearest of 0.5, 1, 2 or 3 carriers in the cell. An ordered array also slows an orbital just by mixing in the host's states that it folds nearby, as a random alloy wouldn't. So the slope is divided by that which the same mixture of up to 14 of the nearest would have in the rigid bands. The Fermi level and the edges keep the array's repulsion between those states, except among nearly level ones, whose mean is taken. The optical mass is ne²/ε₀ωp², with ωp unscreened, so a measured plasma edge lies lower by about √ε∞. It has no enhancement by phonons. None of these functionals has the carriers' dynamical screening, which narrows a real doped crystal's gap, and only the hybrid has part of their exchange. The array folds host states near the conduction edge onto each other, and the dopant's self-consistent potential mixes them. The scattering potential is the root-mean-square matrix element between those that first become nearly level, about 0.04 eV from the edge and 0.58 Å⁻¹ apart, times the cell's volume. Where a second band is nearly level at the same wavevector, the mean includes the element with it too, which may be zero by symmetry. In the Born approximation the rate of scattering between them goes as its square. It isn't a mobility, and says nothing of scattering between other states. It's left out where the dopant mixes them strongly with further levels.", "known_error": "The masses missed our check against measured plasma energies: for 10 pairs of host and dopant, HSE06's median error was 32%, and the meta-GGAs' 19 to 34%. In HSE06, Mo in In₂O₃ got no mass, and counts as a miss. P in Ge was within 1%, Sn in In₂O₃ about 10% too light, C in GaAs 45% too heavy, and Nb in SrTiO₃ 65% too light. Two labs' masses for Al in ZnO themselves differ by a factor of 1.8. The rise of the absorption edge, or of the Fermi level over the valence edge, missed our check: for 10 donors in oxides and GaN, HSE06's was always above the measured one, by a median of 0.24 eV, or 82%, and the meta-GGAs' by 0.23 to 0.29 eV. It had the right order in 39 of the 41 pairs of one lab's samples that differ by over 0.05 eV. The gap's narrowing by carriers missed our check: for Si in β-Ga₂O₃ and Zn in GaAs, HSE06 gave only about 12% of that inferred from measurements, and the meta-GGAs about 5%. In our tests on F in ZnO and Al in Si, a cutoff of 620 eV with finer grids moved the meta-GGAs' change of gap, Fermi level and mass by at most 1%. For Al in 54 atoms of Si, a finer k-mesh moved HSE06's by 3%, 1% and under 1%. The array's shape matters. For 147 dopants in two shapes of cell, scaled to one concentration, r²SCAN's change of gap differed by a median of 0.012 eV (28% of it), and for one in ten by over 0.04 eV, or more than its own size. Between two shapes of cell, for 120 donors and acceptors in r²SCAN, the dopant's effect on the Fermi level differed by a median of 0.006 eV (2% of its depth), and for one in ten by over 0.04 eV (9%). Its effect on the mass differed by under 4% of the mass for nine in ten.", "HSE06, a screened hybrid": {"k_mesh": "2×2×2, through Γ", "spin": "It was run without spin.", "outcome": "Each dopant gives 1 free electron to the host's conduction band, or 3.9×10²⁰ cm⁻³.", "undoped_gap_eV": 1.143, "gap_change_eV": -0.045, "conduction_edge": {"shift_eV": -0.057, "weight_kept_percent": 94, "on_the_dopant_percent": 3.7}, "valence_edge": {"shift_eV": -0.012, "weight_kept_percent": 99, "on_the_dopant_percent": 1.6}, "free_electrons": {"with_the_dopant": {"fermi_level_above_the_conduction_edge_eV": 0.159, "fermi_level_above_the_valence_edge_eV": 1.258, "optical_mass_in_electron_masses": 0.33, "unscreened_plasma_energy_eV": 1.27}, "undoped_in_a_uniform_background": {"gap_change_eV": -0.014, "fermi_level_above_the_conduction_edge_eV": 0.167, "optical_mass_in_electron_masses": 0.328, "unscreened_plasma_energy_eV": 1.28}, "undoped_with_rigid_bands": {"fermi_level_above_the_conduction_edge_eV": 0.166, "optical_mass_in_electron_masses": 0.329, "unscreened_plasma_energy_eV": 1.27, "states_at_the_fermi_level_per_eV_cm3": 4.3e+21}}, "band_at_the_fermi_surface": {"slope_over_the_undoped_band's": 1.0, "at_each_pair_of_k_points": [1.01, 1.0, 0.99, 1.0], "with_only_the_seven_nearest_put_down_to_the_array": 0.98, "with_the_array's_own_slowing": 0.85, "weight_kept_percent": 85, "on_the_dopant_percent": 4.9, "mostly_in_its_shell": "s", "on_the_replaced_atom_when_undoped_percent": 0.8}, "scattering_potential_for_electrons_eV_ang3": 51.0}, "r²SCAN, a meta-GGA": {"k_mesh": "5×5×5, through Γ", "spin": "It was run without spin.", "outcome": "Each dopant gives 1 free electron to the host's conduction band, or 3.9×10²⁰ cm⁻³.", "undoped_gap_eV": 0.779, "gap_change_eV": -0.031, "conduction_edge": {"shift_eV": -0.045, "weight_kept_percent": 95, "on_the_dopant_percent": 3.3}, "valence_edge": {"shift_eV": -0.014, "weight_kept_percent": 99, "on_the_dopant_percent": 1.5}, "free_electrons": {"with_the_dopant": {"fermi_level_above_the_conduction_edge_eV": 0.156, "fermi_level_above_the_valence_edge_eV": 0.904, "optical_mass_in_electron_masses": 0.336, "unscreened_plasma_energy_eV": 1.26}, "undoped_in_a_uniform_background": {"gap_change_eV": -0.004, "fermi_level_above_the_conduction_edge_eV": 0.163, "optical_mass_in_electron_masses": 0.333, "unscreened_plasma_energy_eV": 1.27}, "undoped_with_rigid_bands": {"fermi_level_above_the_conduction_edge_eV": 0.163, "optical_mass_in_electron_masses": 0.333, "unscreened_plasma_energy_eV": 1.27, "states_at_the_fermi_level_per_eV_cm3": 4.4e+21}, "rigid_bands'_change_with_spin_orbit_coupling": {"fermi_level's_depth_eV": 0.0, "optical_mass_percent": 0}}, "band_at_the_fermi_surface": {"slope_over_the_undoped_band's": 0.99, "at_each_pair_of_k_points": [1.0, 0.99, 0.99, 0.99], "with_only_the_seven_nearest_put_down_to_the_array": 0.97, "with_the_array's_own_slowing": 0.86, "weight_kept_percent": 86, "on_the_dopant_percent": 4.4, "mostly_in_its_shell": "s", "on_the_replaced_atom_when_undoped_percent": 0.8}, "scattering_potential_for_electrons_eV_ang3": 46.0}, "TASK, a meta-GGA made for band gaps": {"k_mesh": "5×5×5, through Γ", "spin": "It was run without spin.", "outcome": "Each dopant gives 1 free electron to the host's conduction band, or 3.9×10²⁰ cm⁻³.", "undoped_gap_eV": 1.024, "gap_change_eV": -0.047, "conduction_edge": {"shift_eV": -0.061, "weight_kept_percent": 90, "on_the_dopant_percent": 4.3}, "valence_edge": {"shift_eV": -0.014, "weight_kept_percent": 99, "on_the_dopant_percent": 1.6}, "free_electrons": {"with_the_dopant": {"fermi_level_above_the_conduction_edge_eV": 0.157, "fermi_level_above_the_valence_edge_eV": 1.135, "optical_mass_in_electron_masses": 0.319, "unscreened_plasma_energy_eV": 1.29}, "undoped_in_a_uniform_background": {"gap_change_eV": -0.009, "fermi_level_above_the_conduction_edge_eV": 0.169, "optical_mass_in_electron_masses": 0.313, "unscreened_plasma_energy_eV": 1.31}, "undoped_with_rigid_bands": {"fermi_level_above_the_conduction_edge_eV": 0.168, "optical_mass_in_electron_masses": 0.314, "unscreened_plasma_energy_eV": 1.3, "states_at_the_fermi_level_per_eV_cm3": 4e+21}}, "band_at_the_fermi_surface": {"slope_over_the_undoped_band's": 0.99, "at_each_pair_of_k_points": [1.01, 0.99, 0.98, 0.98], "with_only_the_seven_nearest_put_down_to_the_array": 0.95, "with_the_array's_own_slowing": 0.78, "weight_kept_percent": 78, "on_the_dopant_percent": 5.8, "mostly_in_its_shell": "s", "on_the_replaced_atom_when_undoped_percent": 0.8}, "scattering_potential_for_electrons_eV_ang3": 68.0}, "LAK, a meta-GGA made for gaps and bonding": {"k_mesh": "5×5×5, through Γ", "spin": "It was run without spin.", "outcome": "Each dopant gives 1 free electron to the host's conduction band, or 3.9×10²⁰ cm⁻³.", "undoped_gap_eV": 1.136, "gap_change_eV": -0.04, "conduction_edge": {"shift_eV": -0.051, "weight_kept_percent": 92, "on_the_dopant_percent": 4.2}, "valence_edge": {"shift_eV": -0.011, "weight_kept_percent": 99, "on_the_dopant_percent": 1.6}, "free_electrons": {"with_the_dopant": {"fermi_level_above_the_conduction_edge_eV": 0.148, "fermi_level_above_the_valence_edge_eV": 1.245, "optical_mass_in_electron_masses": 0.343, "unscreened_plasma_energy_eV": 1.25}, "undoped_in_a_uniform_background": {"gap_change_eV": -0.002, "fermi_level_above_the_conduction_edge_eV": 0.158, "optical_mass_in_electron_masses": 0.337, "unscreened_plasma_energy_eV": 1.26}, "undoped_with_rigid_bands": {"fermi_level_above_the_conduction_edge_eV": 0.158, "optical_mass_in_electron_masses": 0.337, "unscreened_plasma_energy_eV": 1.26, "states_at_the_fermi_level_per_eV_cm3": 4.2e+21}}, "band_at_the_fermi_surface": {"slope_over_the_undoped_band's": 0.98, "at_each_pair_of_k_points": [1.0, 0.98, 0.97, 0.98], "with_only_the_seven_nearest_put_down_to_the_array": 0.95, "with_the_array's_own_slowing": 0.81, "weight_kept_percent": 80, "on_the_dopant_percent": 5.7, "mostly_in_its_shell": "s", "on_the_replaced_atom_when_undoped_percent": 0.8}, "scattering_potential_for_electrons_eV_ang3": 55.0}, "agreement": "The methods agree on the number of free carriers. At the undoped lattice the gap narrows in HSE06, r²SCAN, TASK and LAK. Against the rigid bands', the optical mass changes by no more than 8% in HSE06, r²SCAN, TASK and LAK."}, "run_times": ["PBEsol relaxation of a doped cell in VASP, 6 runs (64 atoms): 122 to 412 s each on 8 vCPUs (AMD EPYC, Intel Xeon).", "r²SCAN relaxation of a doped cell in VASP (64 atoms): 635 s on 16 vCPUs (AMD EPYC).", "r²SCAN relaxation of a doped cell in VASP, 2 runs (64 to 128 atoms): 792 to 1,091 s each on 32 vCPUs (AMD EPYC).", "r²SCAN bands of the doped cell in VASP (128 atoms): 978 s on 32 vCPUs (AMD EPYC).", "r²SCAN stress of the doped cell in VASP (128 atoms): 1,981 s on 32 vCPUs (AMD EPYC).", "r²SCAN stress of the undoped cell in VASP (128 atoms): 2,045 s on 32 vCPUs (AMD EPYC).", "r²SCAN bands of the undoped cell in VASP (128 atoms): 1,838 s on 32 vCPUs (AMD EPYC).", "r²SCAN bands of the undoped cell with carriers in a uniform background in VASP (128 atoms): 1,641 s on 32 vCPUs (AMD EPYC).", "TASK bands of the doped cell in VASP (128 atoms): 1,811 s on 32 vCPUs (AMD EPYC).", "TASK bands of the undoped cell in VASP (128 atoms): 1,522 s on 32 vCPUs (AMD EPYC).", "TASK bands of the undoped cell with carriers in a uniform background in VASP (128 atoms): 1,653 s on 32 vCPUs (AMD EPYC).", "LAK bands of the doped cell in VASP (128 atoms): 1,012 s on 32 vCPUs (AMD EPYC).", "LAK bands of the undoped cell in VASP (128 atoms): 1,537 s on 32 vCPUs (AMD EPYC).", "LAK bands of the undoped cell with carriers in a uniform background in VASP (128 atoms): 2,480 s on 32 vCPUs (AMD EPYC).", "the doped cell's bands in VASP, with no result as it stopped with an error: 18,927 s on 32 vCPUs (AMD EPYC).", "HSE06 bands of the doped cell in VASP (128 atoms): 15,567 s on 32 vCPUs (AMD EPYC).", "HSE06 bands of the undoped cell in VASP (128 atoms): 13,068 s on 32 vCPUs (AMD EPYC).", "HSE06 bands of the undoped cell with carriers in a uniform background in VASP (128 atoms): 12,553 s on 32 vCPUs (Intel Xeon)."]}